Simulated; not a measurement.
{"formula": "InSiO3", "space_group": "P-31m", "property": "point defect", "of": {"defect": "Cl on O's site"}, "method": {"name": "DD-RSH-CAM supercell at one k-point, with the atoms held where r²SCAN left them after a search in PBEsol, and corrected for its size", "program": "VASP 6.6.1, with our DFT code for the band gap and the permittivities, and pydefect 0.10.1 for the correction", "known_error": "Seventeen donors' levels were 0.19 eV from measured ones on average, but the six deeper than 0.1 eV were 0.4 off and the worst 1.7."}, "notes": ["VASP then ran DD-RSH-CAM on four of the defect's structures and on the perfect cell, with the atoms held. Those are the states that were stable in r²SCAN or might become so, and the hybrid hasn't tested any other charge. The valence-band top is the perfect cell's highest level, moved by r²SCAN's step from its k-point to the true top, and the gap of 5.8 eV is DD-RSH-CAM's by our DFT code. DD-RSH-CAM's share of exact exchange falls from 100% at short range to 28% at long range, which is the inverse of the crystal's electronic permittivity, and is half way between at 0.4 Å.", "Only the nearest neighbours are listed, so longer bonds may be left out.", "In our tests on nine oxides of Zn, Cd or main-group metals, DD-RSH-CAM's gap was always wider than the measured one, by 0.7 eV on average. So this gap may be too wide, and levels may lie nearer one edge or both than is given.", "The remaining notes are on the crystal's structure and ground state.", "The gap in r²SCAN is typically 20 to 30% too narrow, by our tests."], "caution": "Some of these results are doubtful; see the notes after them.", "structure": {"cell": {"a": 4.75, "c": 6.827}, "sites": [["In", "2e", 0, 0, 0.3007], ["Si", "2c", "1/3", "2/3", 0], ["O", "6k", 0.379, 0, 0.1437]], "relaxed_in": "r²SCAN", "starting_structure": "a calculated one from the Alexandria database"}, "values": {"host_band_gap_eV": 5.77, "stable_charges": [1, 0, -1], "transition_levels": [{"charges": "+1/0", "above_valence_band_eV": 4.51, "below_conduction_band_eV": 1.26}, {"charges": "0/-1", "above_valence_band_eV": 5.09, "below_conduction_band_eV": 0.68}]}, "ground_state": {"method": "r²SCAN", "program": "our DFT code", "energy_above_hull_meV_per_atom": 74, "magnetic_order": "none"}, "notes_on_the_results": {"notes": ["Charges from +1 to −1 were calculated, in a supercell of 80 atoms whose images lie 10.7 Å apart. There, at one mean-value k-point, away from Γ, VASP relaxed 15 defect structures with PBEsol, and then, with r²SCAN, the best at each charge that the defect held. A relaxation stops, often at its first step in the second functional, once it is predicted to gain under 4 meV more in the first or 8 meV in the second, and that gain is counted. One that runs out of steps may have up to 50 meV left. The size correction (after Kumagai and Oba) uses a static permittivity of 7.6 to 9.2 by axis. Of two sites it is on the one that is lowest at a charge of +1, by 0.04 eV in PBEsol. Its other charges were started only there, and on another site its levels may differ.", "As the Fermi level rises through the gap, the defect's charge goes from +1 to 0, then −1. (+1/0) lies 4.51 eV above the valence-band top and 1.26 eV below the conduction-band bottom. (0/−1) lies 5.09 eV above the valence-band top and 0.68 eV below the conduction-band bottom.", "Counting from the valence-band top, the study from r²SCAN's energies, in HSE06's gap of 4.4 eV, has (+1/0) at 3.28 eV; (0/−1) unsettled at 4.08 eV. That puts (+1/0) 1.07 eV below HSE06's conduction-band bottom. That study's energy at a charge of 0 isn't plain r²SCAN's, whose self-interaction tends to spread a carrier. The trapped electron's energy is taken from its orbital, as calculated in the same structure without that carrier. Not all of that study's levels are settled.", "At a charge of +1, it has 2 In at 2.58 to 2.93 Å, 2 Si at 2.64 Å and 5 O at 2.83 to 2.93 Å, where O had 2 Si at 1.78 Å, 1 In at 2.10 Å and 5 O at 2.27 to 2.58 Å, and lies 1.0 Å off the site, and one In atom has moved 0.8 Å away from the defect's site. At a charge of 0, with one unpaired electron and 63% of the atoms' spin on two In, it has 3 In at 2.73 to 2.96 Å, 6 O at 3.15 to 3.31 Å and 1 Si at 3.33 Å, where O had 2 Si at 1.78 Å, 1 In at 2.10 Å and 5 O at 2.27 to 2.58 Å (of which 1 Si is now 3.33 Å away), and lies 1.9 Å off the site, and one In atom has moved 1.1 Å away from the defect's site. At a charge of −1, it has 2 Si at 2.38 Å and 5 O at 2.71 to 2.82 Å, where O had 2 Si at 1.78 Å, 1 In at 2.10 Å and 5 O at 2.27 to 2.58 Å (of which 1 In is now 3.29 Å away), and lies 0.7 Å off the site, and one In atom has moved 1.6 Å away from the defect's site.", "With self-interaction taken out, the study in r²SCAN traps an electron 1.07 eV from the conduction-band bottom, at a charge of 0. Methods can differ by half an eV or more on such a carrier, even on one structure.", "The remaining notes are on the crystal's structure and ground state.", "The crystal's relaxation began in space group P-1 with 10 atoms in the primitive cell, and ended within 0.03 Å of the higher symmetry of space group P-31m."]}, "run_times": {"this_property": ["Our DFT code, r²SCAN DFPT permittivity and Born charges with their ground state (10 atoms, 75 k-points, further k-points of its own for the field's response): 48 s on 4 vCPUs (Intel Xeon Platinum 8375C).", "Our DFT code, RPA@r²SCAN dielectric matrix at one q-point with its ground state (10 atoms, 3 k-points, 1,197 empty bands, 150 eV screening cutoff): 9 s on 16 vCPUs (AMD EPYC).", "Our DFT code, DD-RSH-CAM single point (10 atoms, 45 k-points): 30 s on 16 vCPUs (AMD EPYC).", "Our DFT code, DD-RSH-CAM's screened stand-in single point with band energies (10 atoms, 45 k-points, bands at 5 k-points): 48 s on 16 vCPUs (AMD EPYC).", "Our DFT code, r²SCAN single point, 2 runs (10 atoms): 4 s (75 k-points) and 8 s (288 k-points) on 4 vCPUs.", "Our DFT code, HSE06 single point with band energies (10 atoms, 45 k-points, bands at 5 k-points): 41 s on 16 vCPUs (AMD EPYC).", "Our DFT code, r²SCAN single point with band energies (10 atoms, 144 k-points, bands at 4 k-points): 11 s on 4 vCPUs (Intel Xeon 6975P-C).", "Our DFT code, r²SCAN DFPT Γ-point phonons, permittivity and Born charges with their ground state (10 atoms, 75 k-points, further k-points of its own for the field's response): 18 s on 16 vCPUs (AMD EPYC).", "pydefect, finite-size charge corrections, 26 runs: 2 to 5 s each on 4 vCPUs (AMD EPYC), summing to 77 s.", "Its runs, timed or not, include those on the perfect crystal, and the semilocal search for the defect's structures."]}}